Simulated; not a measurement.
{"material": "amorphous Zr₄₇La₂₈Y₂₅ oxide", "family": "amorphous high-κ oxides", "design": {"base": "Zr", "second": "Y", "second_percent": 25, "third": "La", "third_percent": 28, "fourth": null, "fourth_percent": 0, "nitrogen": 0}, "nominal_atomic_percent": {"La": 10.24, "O": 63.44, "Y": 9.14, "Zr": 17.18}, "method": "One cell of this glass, which learned potentials quenched from the melt and DFT then relaxed. One cell's values scatter about the glass's. Springs kept the hot anions from pairing. So fast a quench leaves more disorder than a real glass has, and the composition may really crystallise or unmix. VASP then calculated the cells in r²SCAN+rVV10 at one k-point, without spin. A cell counts as relaxed if no force is over 0.15 eV/Å. A learned potential proposes how the ions follow a strain or a field, and directions in which it slides are pinned. That can leave one cell's modulus a fifth too high. The moduli are Voigt's averages, an upper bound. Neighbours are counted within 1.32 times the cation's usual distance to its three nearest anions, and their means are over the cations. The mean bond length averages each kind of bond's median. The formation energy is from the elements' crystals and molecules, whose runs had their own cutoff and k-meshes, with no correction. The electrons' responses are plain r²SCAN's. The spectrum is of independent electrons on a finer mesh, with the empty bands raised by HSE06's shift. Tauc's line is fitted where α is 30,000 to 200,000 per cm, and no gap is given where it ends well below the cells' lowest transitions. The index is at 633 nm, from ε∞ in a finite field, with that spectrum's dispersion.", "check_against_measurements": {"summary": "Against measurements on dense films and bulk glasses of oxides and oxynitrides, this method's mean error, and its root-mean-square error in a change, were: density 1% low and 5% (45 cases); Young's modulus 18% low and 21% (29 cases); index 1% high and 3% (34 cases); dielectric constant κ 3% low and 37% (76 cases); Tauc gap 13% low and 23% (31 cases, and 1 with no value). Over amorphous materials of all sorts, they were 1% high and 2% for 50 bond lengths, and 1% high and 13% for 53 coordination numbers. No formation energy or thermal conductivity was compared.", "properties": {"density": {"bar": "met", "least_change_taken_as_resolved": "12%"}, "Young's modulus": {"bar": "missed, with an error in a change of 21% (23% among films), against a bar of 11% and 64% for predicting no change", "least_change_taken_as_resolved": "26%"}, "refractive index": {"bar": "missed, with an error in a change of 4.1% among films, against a bar of 3.5% and 19% for predicting no change", "least_change_taken_as_resolved": "7%"}, "dielectric constant κ": {"bar": "missed, with an error in a change of 37% (45% among films), against a bar of 15% and 90% for predicting no change", "least_change_taken_as_resolved": "57%"}, "Tauc gap": {"bar": "missed, with an error in a change of 23%, against a bar of 9% and 39% for predicting no change", "least_change_taken_as_resolved": "26%"}, "mean bond length": {"bar": "missed, with an error in a change of 2.7% among films, against a bar of 2% and 22% for predicting no change", "least_change_taken_as_resolved": "4%"}, "mean coordination number": {"bar": "missed, with an error in a change of 13% (15% among films), against a bar of 10% and 69% for predicting no change", "least_change_taken_as_resolved": "17%"}}}, "known_limit": "In the comparison with measurements, five of nine films with much La or Zr had a calculated κ of 1.6 to 1.8 times the measured one, though two of LaLuO₃ had a third too little. So a rise in κ that comes from adding either may not be real.", "atoms_in_the_cell": {"La": 10, "O": 64, "Y": 10, "Zr": 17}, "density_g_per_cm3": 5.712, "youngs_modulus_gpa": 113.628, "mean_coordination": 6.676, "mean_bond_length_angstrom": 2.293, "formation_energy_ev_per_atom": -3.749, "static_dielectric_constant": 25.412, "refractive_index": 2.108, "tauc_gap_ev": 5.129, "bulk_modulus_gpa": 118.485, "shear_modulus_gpa": 42.393, "electronic_dielectric_constant": 4.304, "hse06_gap_between_levels_at_gamma_ev": 5.063, "failures": [], "structure_from_the_learned_potential": {"cubic_cell_side_angstrom": 11.24, "positions_angstrom": {"La": [[6.034, 7.828, 8.907], [10.921, 7.633, 5.748], [7.152, 2.754, 9.552], [2.73, 2.876, 1.025], [5.8, 7.593, 4.757], [8.578, 5.788, 3.206], [3.225, 9.279, 0.765], [8.477, 10.454, 4.018], [5.506, 11.099, 6.516], [2.452, 9.872, 4.246]], "O": [[1.491, 5.303, 0.843], [6.945, 6.725, 10.95], [10.68, 11.006, 7.944], [9.523, 5.934, 5.213], [9.311, 3.126, 5.821], [5.801, 0.847, 8.73], [4.269, 9.243, 5.598], [10.172, 10.202, 2.582], [2.218, 7.238, 5.468], [3.511, 7.13, 1.905], [1.435, 9.886, 2.153], [7.816, 9.304, 9.38], [1.988, 4.661, 8.873], [0.336, 7.363, 3.381], [5.159, 4.17, 8.512], [1.611, 9.674, 6.711], [3.372, 3.889, 6.534], [4.858, 4.39, 0.937], [0.297, 3.235, 10.733], [6.883, 9.215, 6.794], [10.743, 10.247, 10.805], [6.99, 5.715, 5.565], [10.945, 5.309, 7.256], [1.212, 8.092, 10.991], [5.266, 3.192, 4.873], [1.213, 1.75, 3.152], [9.769, 6.437, 1.19], [3.146, 4.117, 2.943], [0.53, 2.242, 8.19], [2.766, 0.585, 5.375], [6.347, 0.441, 4.183], [3.685, 2.25, 10.229], [10.156, 3.968, 2.522], [7.769, 8.16, 3.398], [3.36, 1.375, 7.709], [7.274, 3.653, 3.007], [6.223, 6.303, 2.399], [1.3, 4.318, 4.823], [4.255, 9.585, 8.44], [9.522, 9.322, 5.759], [7.014, 3.513, 6.891], [10.029, 8.279, 8.243], [10.912, 5.806, 10.053], [9.971, 1.223, 0.843], [7.947, 6.188, 8.295], [8.876, 1.05, 9.277], [0.032, 1.253, 5.856], [9.076, 1.583, 3.476], [9.237, 3.49, 8.382], [4.543, 5.664, 4.474], [1.921, 11.058, 9.175], [5.401, 8.51, 0.494], [8.858, 8.658, 0.469], [4.238, 10.182, 2.765], [4.545, 11.185, 0.211], [8.18, 0.525, 6.481], [1.781, 7.365, 8.324], [3.834, 6.714, 10.227], [4.651, 6.785, 7.077], [4.562, 2.064, 2.522], [7.185, 10.323, 1.727], [1.555, 0.882, 0.528], [7.122, 1.519, 0.63], [8.82, 3.85, 0.136]], "Y": [[7.377, 2.344, 4.895], [10.924, 8.437, 1.529], [2.196, 6.069, 3.325], [9.013, 7.103, 10.038], [0.104, 1.036, 10.13], [1.823, 5.405, 6.646], [3.019, 2.659, 4.592], [10.898, 2.894, 4.343], [0.549, 9.257, 9.086], [8.557, 10.821, 11.075]], "Zr": [[3.452, 3.254, 8.532], [10.688, 4.709, 0.714], [5.002, 6.355, 0.631], [8.634, 4.98, 6.811], [5.5, 0.34, 2.1], [7.173, 8.287, 1.42], [1.504, 0.479, 7.078], [3.211, 8.303, 7.121], [5.376, 4.687, 6.4], [4.041, 0.312, 9.535], [1.866, 6.35, 10.284], [9.715, 1.606, 7.303], [5.239, 4.298, 2.993], [11.103, 4.091, 8.885], [8.534, 2.507, 1.644], [8.751, 9.808, 7.59], [0.283, 0.391, 1.973]]}}, "structure_relaxed_by_dft": {"cubic_cell_side_angstrom": 11.216, "positions_angstrom": {"La": [[6.024, 7.826, 8.885], [10.905, 7.69, 5.807], [7.09, 2.7, 9.457], [2.711, 2.875, 1.007], [5.77, 7.55, 4.732], [8.551, 5.759, 3.262], [3.214, 9.259, 0.756], [8.459, 10.434, 4.031], [5.42, 11.094, 6.432], [2.406, 9.761, 4.224]], "O": [[1.482, 5.303, 0.858], [6.926, 6.737, 10.95], [10.738, 11.032, 7.901], [9.492, 6.021, 5.257], [9.3, 3.168, 5.772], [5.792, 0.823, 8.672], [4.258, 9.187, 5.586], [10.147, 10.191, 2.569], [2.231, 7.203, 5.477], [3.51, 7.13, 1.948], [1.427, 9.882, 2.131], [7.779, 9.27, 9.384], [1.977, 4.659, 8.876], [0.399, 7.452, 3.432], [5.115, 4.123, 8.486], [1.593, 9.617, 6.713], [3.327, 3.848, 6.505], [4.815, 4.398, 0.938], [0.311, 3.23, 10.737], [6.881, 9.26, 6.778], [10.721, 10.24, 10.752], [6.98, 5.654, 5.534], [10.89, 5.292, 7.27], [1.203, 8.089, 10.963], [5.25, 3.143, 4.882], [1.22, 1.762, 3.12], [9.714, 6.441, 1.26], [3.128, 4.091, 2.946], [0.594, 2.275, 8.163], [2.772, 0.52, 5.339], [6.329, 0.443, 4.166], [3.689, 2.227, 10.19], [10.114, 3.956, 2.507], [7.763, 8.134, 3.416], [3.383, 1.325, 7.666], [7.25, 3.618, 2.983], [6.219, 6.262, 2.424], [1.273, 4.326, 4.798], [4.223, 9.526, 8.444], [9.532, 9.403, 5.8], [7.007, 3.487, 6.9], [9.981, 8.325, 8.24], [10.876, 5.809, 10.051], [9.955, 1.231, 0.794], [7.923, 6.173, 8.292], [8.811, 0.891, 9.124], [0.081, 1.298, 5.822], [9.07, 1.575, 3.442], [9.227, 3.416, 8.369], [4.514, 5.618, 4.482], [1.938, 11.031, 9.164], [5.406, 8.506, 0.579], [8.873, 8.654, 0.456], [4.211, 10.156, 2.777], [4.546, 11.148, 0.207], [8.184, 0.588, 6.394], [1.756, 7.327, 8.303], [3.827, 6.763, 10.239], [4.66, 6.744, 7.064], [4.556, 2.061, 2.503], [7.187, 10.301, 1.741], [1.569, 0.868, 0.514], [7.123, 1.506, 0.576], [8.821, 3.851, 0.106]], "Y": [[7.376, 2.335, 4.886], [10.919, 8.424, 1.547], [2.196, 6.05, 3.353], [8.997, 7.116, 10.003], [0.134, 1.032, 10.093], [1.787, 5.375, 6.635], [2.995, 2.611, 4.565], [10.876, 2.894, 4.3], [0.56, 9.241, 9.057], [8.532, 10.799, 11.045]], "Zr": [[3.398, 3.212, 8.493], [10.657, 4.734, 0.727], [5.004, 6.364, 0.661], [8.622, 4.978, 6.811], [5.484, 0.316, 2.102], [7.202, 8.261, 1.429], [1.511, 0.458, 7.047], [3.209, 8.248, 7.118], [5.349, 4.652, 6.39], [4.039, 0.283, 9.505], [1.865, 6.341, 10.263], [9.73, 1.621, 7.243], [5.219, 4.26, 2.979], [11.071, 4.076, 8.898], [8.511, 2.512, 1.607], [8.701, 9.893, 7.621], [0.275, 0.404, 1.952]]}}, "run_times": ["melt and quench on the learned potential PET-MAD-S 1.6 (with VASP's single points, to correct its pressure), 6 runs (101 to 104 atoms): 3,866 to 8,899 s each on 4 vCPUs (AMD EPYC, Intel Xeon).", "r²SCAN+rVV10 relaxation in VASP, 6 runs (101 to 104 atoms): 620 to 2,541 s each on 16 vCPUs (AMD EPYC).", "r²SCAN response to a field in VASP, 4 runs (101 to 104 atoms): 1,755 to 3,298 s each on 16 vCPUs (AMD EPYC, Intel Xeon).", "r²SCAN+rVV10 force constants in VASP, 4 runs (101 to 104 atoms): 707 to 1,057 s each on 16 vCPUs (AMD EPYC, Intel Xeon).", "r²SCAN+rVV10 elastic constants in VASP, 6 runs (101 to 104 atoms): 1,125 to 2,900 s each on 16 vCPUs (AMD EPYC).", "HSE06 levels in VASP, 4 runs (101 to 104 atoms): 381 to 1,314 s each on 16 vCPUs (AMD EPYC).", "r²SCAN optical spectrum in VASP, 4 runs (101 to 104 atoms): 1,445 to 1,933 s each on 16 vCPUs (AMD EPYC, Intel Xeon)."]}